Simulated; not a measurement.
{"guest": "P", "face": "RhAl(110)", "about": "P in place of Rh, from the face inwards. That bears on whether it gathers at the face of a growing film of RhAl, or is buried in it. The face was cut from the crystal with a = 2.99 Å, with Al and Rh outermost.", "method": "Plane-wave PAW DFT in VASP 6.6.1, with its usual datasets at 450 eV. rev-vdW-DF2 made the structures, from the proposals of the learned potential PET-MAD. RPBE, BEEF-vdW and r²SCAN+rVV10 are single points on those, with all lengths scaled to each one's own lattice. The face is an ideal one, in a small cell with no other defect, and energies are electronic unless they say otherwise. The slab is Al36Rh36, 10.7 Å thick with its lowest 24 atoms held, in a cell of 0.76 nm² by 24.1 Å. Its k-mesh is 3×3 for structures and 4×4 shifted for energies, which are extrapolated from a Gaussian smearing of 0.2 eV, and have a dipole correction. The slab's runs have no spin, and each state was tested for a magnet from one start in rev-vdW-DF2. Against rev-vdW-DF2's, lengths are +1.1% in RPBE, +0.7% in BEEF-vdW, -0.5% in r²SCAN+rVV10. The guest is counted from PH3 less 3/2 H2, in the gas, and the atom that it replaces from solid Rh, which needn't be in equilibrium with this compound.", "search": "One Rh atom was replaced in each of 3 of its planes. At each site, PET-MAD relaxed 32 starts up to 1.5 Å off the site, and DFT the lowest one or two that stayed within 2.4 Å of it and left the other atoms on theirs. Any structure in which whole planes of the film had slid was set aside, even if lower, since these values are for the unfaulted film. The guest may be lower between the atoms, on top of the face, or where a neighbour has filled the site, none of which is sought here, and nor is any barrier.", "known_errors": ["Our check against measurements, mostly quoted ones, had only lone atoms in pure metals, with no halogen and only two on a lattice site. It added the interstitials' zero-point energies. For the deepest H's energy against the enthalpy of solution in the bulk, in 14 cases (H), rev-vdW-DF2 was off by a mean 0.11 eV (24% of their mean size), and by 21% in the changes between them, which met our mark. The first figure is 42% in RPBE, 52% in BEEF-vdW and 23% in r²SCAN+rVV10. For the face's state against the deepest, beside the enthalpy of segregation, in 15 cases (C, S, Si and H), rev-vdW-DF2 was off by a mean 0.29 eV (23% of their mean size), and by 56% in the changes between them, which missed our mark. The first figure is 25% in RPBE, 25% in BEEF-vdW and 30% in r²SCAN+rVV10. Those on a lattice site were off by 0.70 eV (50%) and 0.75 eV (79%), against measurements that we had marked beforehand as weak.", "In random samples, the differences between a case's states and tops moved by a mean 0.01 eV (1% of their mean size) and at most 0.10 eV, in 174 cases, with two more k-points each way in rev-vdW-DF2. Lone atoms' formation energies then moved by a mean 0.01 eV (1% of their mean size) and at most 0.14 eV, in 171 cases. The Bader charges' grid wasn't tested.", "Our DFT code, a second code with its own datasets, differed on the energies between states and tops by a mean 0.02 eV (1% of their mean size) and at most 0.14 eV, in 122 cases, and in r²SCAN+rVV10 by a mean 0.02 eV (1% of their mean size) and at most 0.15 eV, in 122 cases. It didn't repeat the formation energies.", "On lattice sites, a larger slab moved those differences in rev-vdW-DF2 by a mean 0.11 eV (13% of their mean size) and at most 0.53 eV, in 18 cases, and the formation energies by a mean 0.09 eV (5% of their mean size) and at most 0.59 eV, in 20 cases.", "Between the atoms, a larger slab moved those differences in rev-vdW-DF2 by a mean 0.08 eV (4% of their mean size) and at most 0.37 eV, in 9 cases, and the formation energies by a mean 0.05 eV (4% of their mean size) and at most 0.20 eV, in 9 cases.", "With three times the starts, on the same potential, 1 of 119 states and 1 of 15 tops were new or over 0.05 eV lower."], "sites": [{"site_under_the_outermost_atoms_Å": 0.2, "the_guest_lies": "beside or over the vacancy, rather than in it", "formation_energy_eV": {"rev-vdW-DF2": 1.2, "RPBE": 1.7, "BEEF-vdW": 1.51, "r²SCAN+rVV10": 1.47, "range": "0.50 eV, 34% of their mean size", "signs": "agree"}, "energy_over_that_at_4.3_Å_eV": {"rev-vdW-DF2": -1.96, "RPBE": -1.88, "BEEF-vdW": -1.86, "r²SCAN+rVV10": -2.26, "range": "0.40 eV, 20% of their mean size", "signs": "agree"}, "in_rev-vdW-DF2": {"move_off_the_site_Å": 1.66, "height_over_the_clean_face's_outermost_atoms_Å": 1.13, "nearest_neighbours_Å": {"Rh": [2.33], "Al": [2.47, 2.47]}, "bader_charge_e": -0.97, "largest_move_of_a_film_atom_Å": 0.1, "it_and_its_neighbours_Å": "P 0.00 0.00 1.13; Rh -0.64 1.86 -0.13; Al -2.19 -0.28 0.04; Al 1.89 1.15 0.03"}}, {"site_under_the_outermost_atoms_Å": 2.3, "the_guest_lies": "beside or over the vacancy, rather than in it", "formation_energy_eV": {"rev-vdW-DF2": 2.33, "RPBE": 2.85, "BEEF-vdW": 2.67, "r²SCAN+rVV10": 2.86, "range": "0.53 eV, 20% of their mean size", "signs": "agree"}, "energy_over_that_at_4.3_Å_eV": {"rev-vdW-DF2": -0.83, "RPBE": -0.72, "BEEF-vdW": -0.69, "r²SCAN+rVV10": -0.87, "range": "0.18 eV, 23% of their mean size", "signs": "agree"}, "in_rev-vdW-DF2": {"move_off_the_site_Å": 0.86, "height_over_the_clean_face's_outermost_atoms_Å": -1.52, "nearest_neighbours_Å": {"Rh": [2.42, 2.42, 2.5], "Al": [2.52, 2.56, 2.57, 2.67, 2.84, 2.86, 2.91]}, "bader_charge_e": -0.9, "largest_move_of_a_film_atom_Å": 0.67, "it_and_its_neighbours_Å": "P 0.00 0.00 -1.52; Rh -1.99 -0.33 -0.18; Rh 1.76 0.99 -0.18; Rh 0.80 -2.28 -2.18; Al 0.43 -1.26 0.61; Al 2.44 -0.29 -2.22; Al -1.72 -1.78 -2.22; Al -0.69 1.92 0.20; Al 1.29 2.45 -2.19; Al -2.56 1.10 -2.19; Al 0.32 -0.93 -4.26"}}, {"site_under_the_outermost_atoms_Å": 4.3, "the_guest_lies": "in the site", "formation_energy_eV": {"rev-vdW-DF2": 3.15, "RPBE": 3.57, "BEEF-vdW": 3.36, "r²SCAN+rVV10": 3.73, "range": "0.58 eV, 17% of their mean size", "signs": "agree"}, "in_rev-vdW-DF2": {"move_off_the_site_Å": 0.52, "height_over_the_clean_face's_outermost_atoms_Å": -3.9, "nearest_neighbours_Å": {"Al": [2.43, 2.58, 2.58, 2.58, 2.73, 2.75, 2.79], "Rh": [2.6, 2.6, 2.61]}, "bader_charge_e": -1.2, "largest_move_of_a_film_atom_Å": 0.33, "it_and_its_neighbours_Å": "P 0.00 0.00 -3.90; Al 0.46 -1.31 -1.90; Al -1.65 -1.93 -4.34; Al 2.50 -0.45 -4.34; Al -0.61 1.72 -2.07; Rh -1.98 -0.48 -2.28; Rh 1.84 0.87 -2.27; Rh 0.87 -2.44 -4.26; Al 1.36 2.33 -4.32; Al -2.54 0.97 -4.32; Al 0.39 -1.11 -6.42"}}], "doubts": ["Some of these results are doubtful; see the notes after them."], "notes_on_the_results": {"doubts": ["The state at 2.3 Å isn't the lowest that was found. A structure with one of the film's atoms moved by over 1.5 Å lies 0.08 eV lower, in rev-vdW-DF2 on the structures' mesh, and such structures weren't sought for themselves."]}, "run_times": ["rev-vdW-DF2 single points on a crystal at several volumes in VASP, 2 runs (1 to 2 atoms): 361 to 419 s each on 16 vCPUs (AMD EPYC).", "RPBE single points on a crystal at several volumes in VASP, 2 runs (1 to 2 atoms): 27 to 28 s each on 16 vCPUs (AMD EPYC, Intel Xeon).", "BEEF-vdW single points on a crystal at several volumes in VASP, 2 runs (1 to 2 atoms): 242 to 402 s each on 16 vCPUs (AMD EPYC, Intel Xeon).", "r²SCAN+rVV10 single points on a crystal at several volumes in VASP, 2 runs (1 to 2 atoms): 82 to 111 s each on 16 vCPUs (AMD EPYC).", "a search with the learned potential PET-MAD, 4 runs (72 atoms): 41 to 69 s each on 16 vCPUs (AMD EPYC, Intel Xeon).", "rev-vdW-DF2 relaxation of a slab in VASP, with the learned potential PET-MAD choosing the steps, 7 runs (72 atoms): 770 to 1,652 s each on 16 vCPUs (AMD EPYC).", "rev-vdW-DF2 single point on a slab in VASP, with Bader's charges by critic2, 5 runs (72 atoms): 408 to 936 s each on 16 vCPUs (AMD EPYC).", "RPBE, BEEF-vdW and r²SCAN+rVV10 single points on a slab in VASP, 4 runs (72 atoms): 2,290 to 4,489 s each on 16 vCPUs (AMD EPYC).", "rev-vdW-DF2 test for spin in VASP, 4 runs (72 atoms): 5,438 to 9,857 s each on 16 vCPUs (AMD EPYC, Intel Xeon).", "rev-vdW-DF2 relaxation of a molecule, and its single points in four functionals, in VASP, 2 runs (2 to 4 atoms): 132 to 197 s each on 16 vCPUs (AMD EPYC)."]}